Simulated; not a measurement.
{"formula": "Sc2SeS", "space_group": "R3m", "property": "surface energy and work function", "of": {"face": "(0 1 -1 2)", "terminations": ["Se, with Sc at 0.46 Å beneath it as cut", "Sc, with S at 0.55 Å, Sc at 1.12 Å and Se at 1.58 Å beneath it as cut"]}, "method": {"name": "r²SCAN on a slab", "program": "dft", "known_error": "In our r²SCAN tests, work functions were 0.2 eV too low on average and up to 0.7 (37 faces of 16 crystals), and five elements' mean surface energies within 21% of measurement; compounds' are untested."}, "notes": ["The surface stress is rough: in our test on one face of a metal, it went from 0.8 to 1.9 N/m with the mesh and the thickness.", "The slab's two sides differ, so its energy and stress are their means, and any pair of numbers is in the order of the terminations.", "The slab is bare and stoichiometric. A learned potential (PET-OMat) chose its cut and starting positions, from which r²SCAN relaxed it, with its middle held. A reconstruction may have been missed, and no other thickness was tried."], "caution": "The crystal's structure or ground state is in some doubt; see the notes after the results.", "structure": {"cell": {"a": 3.685, "c": 19.399}, "sites": [["Sc", "3a", 0, 0, 0], ["Sc", "3a", 0, 0, 0.1853], ["Se", "3a", 0, 0, 0.4241], ["S", "3a", 0, 0, 0.5951]], "relaxed_in": "r²SCAN", "starting_structure": "a calculated one from the Alexandria database", "slab": {"atoms": 20, "thickness_A": 15.2, "surface_cell": {"a": 3.69, "b": 6.81, "gamma": 90.0}}}, "values": {"mean_surface_energy_J_per_m2": 0.93, "work_function_eV": [3.66, 3.14], "mean_tensile_surface_stress_averaged_over_directions_N_per_m": 0.5, "outer_atoms_move_out_from_slab_middle_A": [{"Se": 0.03}, {"Sc": -0.34}]}, "ground_state": {"method": "r²SCAN", "program": "dft", "energy_above_hull_meV_per_atom": 39, "magnetic_order": "none"}, "notes_on_the_results": {"notes": ["The cut breaks 23.9 Sc–Sc (3.57 to 3.69 Å), 8.0 Sc–S (2.54 to 2.59 Å) and 8.0 Sc–Se (2.76 to 2.81 Å) bonds per nm², for the two new faces together.", "The remaining notes are on the crystal's structure and ground state.", "The crystal lies 39 meV per atom above another structure of this formula, one built by analogy with a form of Sc₂CSe, in space group P6_3/mmc."]}, "run_times": {"this_property": ["The learned potential PET-OMat, first guess at the structure, which DFT may not use (4 atoms): 7 s on 4 vCPUs (Intel Xeon).", "The learned potential PET-OMat, screening and relaxations of candidate slabs, 4 runs (at most 112 atoms): from 27 s (1 face) to 56 s (12 faces) on 16 vCPUs, summing to 2.6 min.", "r²SCAN relaxation in a fixed cell, 4 runs (60 k-points, cell with vacuum): from 25 s (16 atoms, 5 steps) to 69 s (20 atoms, 5 steps) on 16 vCPUs (AMD EPYC), summing to 3.3 min.", "r²SCAN relaxation in a fixed cell (8 atoms, 100 k-points, cell with vacuum, 5 steps): 16 s on 4 vCPUs (AMD EPYC).", "r²SCAN single point, 5 runs: from 26 s (16 atoms, 135 k-points, cell with vacuum) to 70 s (20 atoms, 120 k-points, cell with vacuum) on 16 vCPUs (AMD EPYC), summing to 3.8 min.", "r²SCAN single point, 4 runs: from 28 s (8 atoms, 225 k-points, cell with vacuum) to 93 s (4 atoms, 2,520 k-points) on 4 vCPUs, summing to 3.8 min.", "Together these used 2.9 vCPU-hours.", "These runs were for 5 cuts of its faces together."]}}